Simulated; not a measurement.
{"formula": "RhVO4", "space_group": "I4_1md", "property": "electronic permittivity and Born charges", "method": {"name": "HSE06 perturbation theory, with the ions held, on the structure from r²SCAN", "program": "dft", "known_error": "In our tests of HSE06 on 19 crystals without moments, the electronic permittivity was typically 2% from the measured one, and at worst 35% too low."}, "notes": ["The indices and the reflectance, at normal incidence, hold well below the gap and above the vibrations, and the polarisability is by Clausius and Mossotti's relation. A single permittivity is a mean over directions, and the single index and the reflectance follow from the mean electronic permittivity. The principal indices are listed lowest first, and the birefringence is their spread.", "Tensors have x along a and y in the plane of a and b, and a Born tensor is that of the atom at its site's listed position, with a row for each direction of the field. An element's sites are numbered in the structure's order."], "caution": "Some of these results are doubtful; see the notes after them.", "structure": {"cell": {"a": 6.483, "c": 5.781}, "sites": [["Rh", "4a", 0, 0, 0], ["V", "4a", 0, 0, 0.5186], ["O", "8b", 0, 0.3096, 0.5218], ["O", "8b", 0, 0.299, 0.9826]], "relaxed_in": "r²SCAN", "starting_structure": "a calculated one from the Alexandria database"}, "values": {"electronic_permittivity": 10.5, "refractive_index": 3.24, "principal_refractive_indices": [3.121, 3.121, 3.468], "birefringence": 0.347, "reflectance_below_the_gap": 0.279, "electronic_polarisability_Å3_per_formula_unit": 11.0, "electronic_permittivity_tensor": [[9.74, 0, 0], [0, 9.74, 0], [0, 0, 12.0]], "born_charges_e": [{"site": "Rh", "mean": 1.6, "tensor": [[0.53, 0, 0], [0, 1.83, 0], [0, 0, 2.44]]}, {"site": "V", "mean": 8.11, "tensor": [[7.71, 0, 0], [0, 7.8, 0], [0, 0, 8.8]]}, {"site": "O1", "mean": -3.01, "tensor": [[-0.91, 0, 0], [0, -4.58, -1.35], [0, -1.01, -3.56]]}, {"site": "O2", "mean": -1.84, "tensor": [[-0.73, 0, 0], [0, -2.72, 1.21], [0, 0.05, -2.06]]}]}, "ground_state": {"method": "r²SCAN", "program": "dft", "energy_above_hull_meV_per_atom": 24, "magnetic_order": "none"}, "notes_on_the_results": {"notes": ["Where the gap without exact exchange is narrow or closed, as it is here, HSE06's electronic permittivity can be far off.", "The structure's stability wasn't tested in HSE06. In r²SCAN a vibration at Γ is imaginary, at 148i cm⁻¹.", "The remaining notes are on the crystal's structure and ground state.", "The crystal lies 24 meV per atom above another structure of this formula, one from our own calculations in space group Cmcm.", "In r²SCAN, a gap as narrow as this crystal's is often half the real one, or less."]}, "run_times": {"this_property": ["HSE06 single point (12 atoms, 4×4×4 k-mesh): 16 s on 16 vCPUs (AMD EPYC).", "HSE06 DFPT permittivity and Born charges with their ground state (12 atoms, 4×4×4 k-mesh, further k-points of its own for the field's response): 44 s on 16 vCPUs (AMD EPYC).", "Together these used 16 vCPU-minutes."]}}